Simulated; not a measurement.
{"formula": "C14H8I2N4", "space_group": "P2_1/c", "property": "effective masses", "method": {"name": "r²SCAN+rVV10 without spin–orbit coupling or phonons, as the bare bands' conductivity masses, averaged over each edge's carriers at 300 K", "program": "The DFT code and BoltzTraP2 26.3.1"}, "notes": ["A carrier's mass is the harmonic mean over directions.", "The distance to the next band is the least at one k-point, among the states within 0.1 eV of the edge.", "Spin–orbit coupling on its heavy atoms can change the masses markedly.", "Values are capped at 50 mₑ. A heavier mass is only rough, and the interpolation's noise can make it far too light.", "The remaining notes are on the crystal's structure and ground state.", "In a crystal of molecules, the gap in r²SCAN+rVV10 was typically 35 to 45% narrower than by G₀W₀ in our tests.", "With spin–orbit coupling a gap in r²SCAN+rVV10 is usually too narrow, so it needn't be nearer the real one than the gap without."], "structure": {"cell": {"a": 4.157, "b": 6.76, "c": 27.107, "beta": 99.11}, "sites": [["C", "4e", 0.0273, 0.0198, 0.1576], ["C", "4e", 0.0483, 0.2517, 0.0961], ["C", "4e", 0.103, 0.6072, 0.8785], ["C", "4e", 0.1267, 0.6494, 0.314], ["C", "4e", 0.1922, 0.6599, 0.8328], ["C", "4e", 0.3485, 0.5163, 0.8061], ["C", "4e", 0.4582, 0.5709, 0.0113], ["H", "4e", 0.0872, 0.6295, 0.6708], ["H", "4e", 0.1215, 0.2136, 0.5603], ["H", "4e", 0.1505, 0.4606, 0.8939], ["H", "4e", 0.1961, 0.6048, 0.2789], ["N", "4e", 0.1127, 0.0694, 0.1138], ["N", "4e", 0.4742, 0.1047, 0.2858], ["I", "4e", 0.3198, 0.7071, 0.5532]], "relaxed_in": "r²SCAN+rVV10", "starting_structure": "a measured one from the Crystallography Open Database"}, "values": {"electron_mass_mₑ": 5.4, "electron_masses_by_direction_mₑ": {"along a": 2.0, "along b": 23, "normal to the ab plane": "over 50"}, "electron_density_of_states_mass_mₑ": 7.0, "effective_density_of_conduction_states_at_300_K_per_cm3": 4.6e+20, "conduction_bottom_at": "Γ", "distance_to_the_next_conduction_band_eV": 0.0, "hole_mass_mₑ": 8.4, "hole_masses_by_direction_mₑ": {"along b": 4.7, "along a": 7.1, "normal to the ab plane": "over 50"}, "hole_density_of_states_mass_mₑ": 12, "effective_density_of_valence_states_at_300_K_per_cm3": 1.1e+21, "valence_top_at": "Γ", "distance_to_the_next_valence_band_eV": 0.0}, "ground_state": {"method": "r²SCAN+rVV10", "program": "dft", "energy_above_hull_meV_per_atom": 462, "magnetic_order": "none"}, "notes_on_the_results": {"notes": ["Electrons, whose edge lies at Γ: 2.01 mₑ along a, 23.2 along b and 59 normal to the ab plane, with a harmonic mean of 5.39. Their density-of-states mass, with all bands and valleys, is 6.97 mₑ. At the edge's own wavevector, the next band lies 0.03 eV higher. Among the states within 0.1 eV of the edge, that vertical distance falls to zero.", "Holes, whose edge lies at Γ: 4.68 mₑ along b, 7.11 along a and over 1100 normal to the ab plane, with a harmonic mean of 8.44. Their density-of-states mass, with all bands and valleys, is 12.2 mₑ. Two bands meet at the edge, to within 5 meV.", "The remaining notes are on the crystal's structure and ground state.", "Its volume ends 9% smaller than in the measured structure from which it began. The calculation leaves out thermal and zero-point expansion."], "on_the_method": {"known_error": "We have no test on crystals of molecules or on bands as narrow as its electrons' and holes', whose masses depend strongly on the functional, and whose real carriers often hop as small polarons."}}, "run_times": {"this_property": ["r²SCAN+rVV10 single point with band energies, 7 runs (56 atoms, 18 k-points): from 10 s (bands at 27 k-points) to 2.6 min (bands at 320 k-points) on 16 vCPUs, summing to 7.6 min.", "BoltzTraP2, band interpolation and Boltzmann transport (56 atoms, 8 bands, 533 irreducible k-points): 10 s on 4 vCPUs (Intel Xeon).", "Together these used 2.0 vCPU-hours."]}}